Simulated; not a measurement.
{"material": "monolayer MoSSe (Se side down) on TiN(110)", "family": "contacts to monolayer semiconductors", "design": {"channel": "Se-down-MoSSe", "contact": "TiN", "face": "(110)"}, "system": "monolayer MoSSe (Se side down) on TiN(110)", "channel": "MoSSe (Se side down)", "contact": "TiN", "contact_structure": "rock salt", "contact_face": "(110)", "method": "One unstrained sheet on a slab of the contact, relaxed in r²SCAN+rVV10 by our DFT code, with 0.1 eV of Gaussian smearing, from a structure that the learned potential PET-MAD had chosen and relaxed. The free sheet's HSE06 band edges, with spin–orbit shifts from r²SCAN in VASP, are placed by the electrostatic potential at the sheet's innermost atoms. The values are the cells' weighted mean.", "check_against_measurements": {"summary": "Against published spectra of 18 monolayers on clean conductors (such as those of Bruix et al.), hole barriers were 0.20 eV off (root mean square, and 0.64 at worst), and the change from one channel to another 0.13 eV off, while three monolayer transistors' electron barriers (Xing et al. and Liu et al.) were 0.16 to 0.63 eV under the calculated ones. The change from one contact to another is much less sure: in those spectra it was 0.23 eV off, no better than predicting no change (0.20), and in devices, mostly of thicker flakes that were calculated as one sheet, it was 0.34 eV off against 0.42, a gain that rests on one laboratory's series, with only 5 of 14 large calculated changes measured at half their size or more. One more measured contact gave no result, as its relaxation didn't settle. A later comparison, with one spectrum each of MoSSe, WSSe, PtTe₂, phosphorene, arsenene and PbI₂ (such as that of Sakano et al.), was worse: their hole barriers were 0.38 eV off (0.73 for phosphorene), and a change of channel 0.41 eV, against 0.73 for predicting none. Beyond those, only the dichalcogenides of Mo and W, PtSe₂, InSe and GaSe were compared. The other properties, the metallic compounds and most of the other contacts weren't.", "properties": {"electron barrier": {"bar": "missed, with an error of 0.23 eV in a change of contact in spectra, against 0.20 for predicting no change, though it met the bar in devices and, over all the spectra, for a change of channel", "least_change_taken_as_resolved": "0.45 eV"}, "hole barrier": {"bar": "missed, with an error of 0.23 eV in a change of contact in spectra, against 0.20 for predicting no change, though it met the bar in devices and, over all the spectra, for a change of channel", "least_change_taken_as_resolved": "0.45 eV"}}, "failed": {"a barrier's change between two contacts, against spectra": "an error in a change of 0.23 eV, against a bar of 0.40 and 0.20 for predicting no change, though it beat that against devices"}}, "limits": "This is an ideal, clean and static contact to an undoped sheet, unlike a metal that is evaporated straight onto one. The free sheet's edges are moved rigidly, which leaves out the contact's screening of the gap and the mixing of their states. Barriers read from transistors can be far lower. Only pure Fe, Co and Ni have spin, and no charge density wave is looked for, though a contact's free top layer can relax into one. The sheet can shift one thin slab's work function by up to about 0.3 eV.", "notes": ["its edges are moved with the potential at its middle, so once carriers enter a band that lies on one side, the barriers can be off by about 0.3 eV"], "caution": "Some of these results are doubtful; see the notes after them.", "definitions": "The electron barrier is the sheet's conduction edge less the Fermi level, and the hole barrier the Fermi level less its valence edge. The spacing is between the two facing planes of atoms. The work of separation parts the two without letting either relax.", "free_sheet": {"structure": "Janus 2H", "lattice_A": [3.237, 3.237], "ionisation_energy_eV": 5.588, "electron_affinity_eV": 3.641}, "values": {"electron_barrier_eV": 0.494, "hole_barrier_eV": 1.453, "work_function_of_slab_underside_eV": 3.063, "vacuum_level_change_on_adding_sheet_eV": 1.783, "rigid_work_of_separation_J_per_m2": 1.138, "spacing_between_outer_planes_A": 2.626}, "cells": [{"contact_thickness": "6 planes", "contact_strains": [0.0266, -0.0372], "area_A2": 99.8, "weight": 0.5, "values": {"electron_barrier_eV": 0.483, "hole_barrier_eV": 1.464, "work_function_of_slab_underside_eV": 3.013, "vacuum_level_change_on_adding_sheet_eV": 1.822, "rigid_work_of_separation_J_per_m2": 1.122, "spacing_between_outer_planes_A": 2.631}, "largest_force_eV_per_A": 0.032, "structure_from_learned_potential": {"cell_A": [[-1.618, 8.409, 0.0], [-11.328, -2.803, 0.0], [0.0, 0.0, 27.331]], "symbols": ["Mo", "S", "Se", "Mo", "S", "Se", "Mo", "S", "Se", "Mo", "S", "Se", "Mo", "S", "Se", "Mo", "S", "Se", "Mo", "S", "Se", "Mo", "S", "Se", "Mo", "S", "Se", "Mo", "S", "Se", "Mo", "S", "Se", "Ti", "Ti", "Ti", "Ti", "Ti", "Ti", "Ti", "Ti", "N", "N", "N", "N", "N", "N", "N", "N", "Ti", "Ti", "Ti", "Ti", "Ti", "Ti", "Ti", "Ti", "N", "N", "N", "N", "N", "N", "N", "N", "Ti", "Ti", "Ti", "Ti", "Ti", "Ti", "Ti", "Ti", "N", "N", "N", "N", "N", "N", "N", "N", "Ti", "Ti", "Ti", "Ti", "Ti", "Ti", "Ti", "Ti", "N", "N", "N", "N", "N", "N", "N", "N", "Ti", "Ti", "Ti", "Ti", "Ti", "Ti", "Ti", "Ti", "N", "N", "N", "N", "N", "N", "N", "N", "Ti", "Ti", "Ti", "Ti", "Ti", "Ti", "Ti", "Ti", "N", "N", "N", "N", "N", "N", "N", "N"], "positions_A": [[-11.514, 6.598, 18.78], [-11.488, 8.453, 20.327], [-11.555, 8.463, 17.131], [-13.13, 9.382, 18.81], [-13.077, 11.275, 20.311], [-13.115, 11.208, 17.099], [-8.261, 6.58, 18.797], [-8.243, 8.468, 20.286], [-8.282, 8.39, 17.097], [-9.888, 9.367, 18.744], [-9.869, 11.263, 20.237], [-9.888, 11.182, 16.959], [-11.486, 12.187, 18.715], [-11.51, 14.036, 20.296], [-11.501, 14.118, 17.075], [-5.001, 6.572, 18.8], [-5.039, 8.474, 20.278], [-5.007, 8.362, 17.041], [-6.641, 9.378, 18.693], [-6.685, 11.238, 20.238], [-6.64, 11.26, 16.938], [-8.27, 12.184, 18.685], [-8.256, 14.008, 20.3], [-8.242, 14.131, 17.114], [-1.766, 6.577, 18.784], [-1.812, 8.465, 20.295], [-1.782, 8.435, 17.061], [-3.422, 9.392, 18.735], [-3.439, 11.235, 20.318], [-3.421, 11.299, 17.086], [-5.035, 12.182, 18.772], [-5.001, 14.039, 20.331], [-4.992, 14.058, 17.147], [-0.807, 4.187, 14.381], [-0.008, -0.001, 14.376], [-3.661, 3.437, 14.409], [-2.853, -0.647, 14.389], [-6.468, 2.818, 14.426], [-5.656, -1.405, 14.399], [-9.276, 2.156, 14.396], [-8.48, -2.154, 14.382], [-8.87, -0.024, 14.434], [-9.714, 4.175, 14.409], [-0.39, 2.099, 14.42], [-1.237, 6.322, 14.418], [-3.233, 1.432, 14.413], [-4.078, 5.63, 14.404], [-6.052, 0.72, 14.409], [-6.883, 4.854, 14.406], [-11.144, 3.837, 13.076], [-10.29, -0.349, 13.096], [-2.654, 5.953, 13.096], [-1.808, 1.766, 13.068], [-5.464, 5.257, 13.084], [-4.662, 1.052, 13.064], [-8.288, 4.546, 13.061], [-7.477, 0.34, 13.092], [-7.886, 2.446, 13.021], [-8.691, 6.646, 13.044], [-10.717, 1.746, 13.045], [-11.526, 5.947, 13.037], [-2.226, 3.856, 13.043], [-3.039, 8.062, 13.032], [-5.057, 3.151, 13.02], [-5.87, 7.359, 13.038], [-8.496, -2.102, 11.506], [-9.305, 2.102, 11.506], [0.0, 0.0, 11.506], [-0.809, 4.204, 11.506], [-2.832, -0.701, 11.506], [-3.641, 3.504, 11.506], [-5.664, -1.402, 11.506], [-6.473, 2.803, 11.506], [-6.878, 4.905, 11.479], [-6.069, 0.701, 11.479], [-9.71, 4.204, 11.479], [-8.901, 0.0, 11.479], [-1.214, 6.307, 11.479], [-0.405, 2.102, 11.479], [-4.046, 5.606, 11.479], [-3.237, 1.402, 11.479], [-7.485, 0.35, 9.958], [-8.294, 4.555, 9.958], [-10.317, -0.35, 9.958], [-11.126, 3.854, 9.958], [-1.821, 1.752, 9.958], [-2.63, 5.956, 9.958], [-4.653, 1.051, 9.958], [-5.462, 5.256, 9.958], [-4.248, -1.051, 9.993], [-5.057, 3.153, 9.993], [-7.08, -1.752, 9.993], [-7.889, 2.453, 9.993], [-9.912, -2.453, 9.993], [-10.721, 1.752, 9.993], [-1.416, -0.35, 9.993], [-2.225, 3.854, 9.993], [-6.473, 2.803, 8.401], [-7.282, 7.008, 8.401], [-9.305, 2.102, 8.401], [-10.115, 6.307, 8.401], [-0.809, 4.204, 8.401], [-1.618, 8.409, 8.401], [-3.641, 3.504, 8.401], [-4.45, 7.708, 8.401], [-3.237, 1.402, 8.458], [-4.046, 5.606, 8.458], [-6.069, 0.701, 8.458], [-6.878, 4.905, 8.458], [-8.901, 0.0, 8.458], [-9.71, 4.204, 8.458], [-0.405, 2.102, 8.458], [-1.214, 6.307, 8.458], [-5.462, 5.256, 7.146], [-4.653, 1.051, 7.146], [-8.294, 4.555, 7.146], [-7.485, 0.35, 7.146], [-11.126, 3.854, 7.146], [-10.317, -0.35, 7.146], [-2.63, 5.956, 7.146], [-1.821, 1.752, 7.146], [-2.225, 3.854, 7.0], [-3.034, 8.059, 7.0], [-5.057, 3.153, 7.0], [-5.866, 7.358, 7.0], [-7.889, 2.453, 7.0], [-8.698, 6.657, 7.0], [-10.721, 1.752, 7.0], [-11.531, 5.956, 7.0]]}, "structure_after_dft": {"cell_A": [[-1.618, 8.409, 0.0], [-11.328, -2.803, 0.0], [0.0, 0.0, 27.331]], "symbols": ["Mo", "S", "Se", "Mo", "S", "Se", "Mo", "S", "Se", "Mo", "S", "Se", "Mo", "S", "Se", "Mo", "S", "Se", "Mo", "S", "Se", "Mo", "S", "Se", "Mo", "S", "Se", "Mo", "S", "Se", "Mo", "S", "Se", "Ti", "Ti", "Ti", "Ti", "Ti", "Ti", "Ti", "Ti", "N", "N", "N", "N", "N", "N", "N", "N", "Ti", "Ti", "Ti", "Ti", "Ti", "Ti", "Ti", "Ti", "N", "N", "N", "N", "N", "N", "N", "N", "Ti", "Ti", "Ti", "Ti", "Ti", "Ti", "Ti", "Ti", "N", "N", "N", "N", "N", "N", "N", "N", "Ti", "Ti", "Ti", "Ti", "Ti", "Ti", "Ti", "Ti", "N", "N", "N", "N", "N", "N", "N", "N", "Ti", "Ti", "Ti", "Ti", "Ti", "Ti", "Ti", "Ti", "N", "N", "N", "N", "N", "N", "N", "N", "Ti", "Ti", "Ti", "Ti", "Ti", "Ti", "Ti", "Ti", "N", "N", "N", "N", "N", "N", "N", "N"], "positions_A": [[-11.531, 6.578, 18.807], [-11.514, 8.454, 20.314], [-11.56, 8.428, 17.102], [-13.146, 9.375, 18.789], [-13.104, 11.251, 20.289], [-13.124, 11.195, 17.047], [-8.28, 6.561, 18.804], [-8.259, 8.46, 20.267], [-8.308, 8.363, 17.067], [-9.909, 9.358, 18.744], [-9.886, 11.249, 20.219], [-9.938, 11.171, 16.954], [-11.515, 12.167, 18.719], [-11.524, 14.014, 20.292], [-11.54, 14.099, 17.067], [-5.033, 6.556, 18.784], [-5.057, 8.46, 20.244], [-5.017, 8.354, 17.02], [-6.663, 9.358, 18.68], [-6.7, 11.231, 20.192], [-6.677, 11.25, 16.934], [-8.301, 12.179, 18.674], [-8.27, 13.992, 20.278], [-8.288, 14.126, 17.065], [-1.787, 6.565, 18.781], [-1.848, 8.45, 20.285], [-1.79, 8.428, 17.06], [-3.44, 9.392, 18.728], [-3.463, 11.24, 20.271], [-3.44, 11.304, 17.02], [-5.056, 12.187, 18.738], [-5.028, 14.025, 20.301], [-5.008, 14.076, 17.101], [-0.815, 4.194, 14.42], [-0.013, 0.023, 14.408], [-3.63, 3.417, 14.414], [-2.868, -0.593, 14.42], [-6.452, 2.777, 14.396], [-5.669, -1.332, 14.433], [-9.296, 2.143, 14.402], [-8.478, -2.137, 14.421], [-8.881, 0.009, 14.411], [-9.709, 4.172, 14.402], [-0.394, 2.113, 14.421], [-1.235, 6.31, 14.399], [-3.235, 1.43, 14.42], [-4.062, 5.587, 14.386], [-6.054, 0.725, 14.4], [-6.869, 4.827, 14.386], [-11.146, 3.857, 13.089], [-10.296, -0.356, 13.105], [-2.662, 5.967, 13.115], [-1.804, 1.758, 13.055], [-5.464, 5.274, 13.113], [-4.654, 1.044, 13.028], [-8.281, 4.568, 13.084], [-7.486, 0.333, 13.077], [-7.888, 2.453, 13.027], [-8.69, 6.654, 13.047], [-10.724, 1.755, 13.04], [-11.528, 5.956, 13.044], [-2.219, 3.862, 13.037], [-3.038, 8.059, 13.038], [-5.05, 3.154, 13.022], [-5.876, 7.357, 13.041], [-8.496, -2.102, 11.529], [-9.305, 2.102, 11.529], [0.0, 0.0, 11.529], [-0.809, 4.204, 11.529], [-2.832, -0.701, 11.529], [-3.641, 3.504, 11.529], [-5.664, -1.402, 11.529], [-6.473, 2.803, 11.529], [-6.878, 4.905, 11.49], [-6.069, 0.701, 11.49], [-9.71, 4.204, 11.49], [-8.901, 0.0, 11.49], [-1.214, 6.307, 11.49], [-0.405, 2.102, 11.49], [-4.046, 5.606, 11.49], [-3.237, 1.402, 11.49], [-7.485, 0.35, 9.984], [-8.294, 4.555, 9.984], [-10.317, -0.35, 9.984], [-11.126, 3.854, 9.984], [-1.821, 1.752, 9.984], [-2.63, 5.956, 9.984], [-4.653, 1.051, 9.984], [-5.462, 5.256, 9.984], [-4.248, -1.051, 10.005], [-5.057, 3.153, 10.005], [-7.08, -1.752, 10.005], [-7.889, 2.453, 10.005], [-9.912, -2.453, 10.005], [-10.721, 1.752, 10.005], [-1.416, -0.35, 10.005], [-2.225, 3.854, 10.005], [-6.473, 2.803, 8.411], [-7.282, 7.008, 8.411], [-9.305, 2.102, 8.411], [-10.115, 6.307, 8.411], [-0.809, 4.204, 8.411], [-1.618, 8.409, 8.411], [-3.641, 3.504, 8.411], [-4.45, 7.708, 8.411], [-3.237, 1.402, 8.483], [-4.046, 5.606, 8.483], [-6.069, 0.701, 8.483], [-6.878, 4.905, 8.483], [-8.901, 0.0, 8.483], [-9.71, 4.204, 8.483], [-0.405, 2.102, 8.483], [-1.214, 6.307, 8.483], [-5.462, 5.256, 7.153], [-4.653, 1.051, 7.153], [-8.294, 4.555, 7.153], [-7.485, 0.35, 7.153], [-11.126, 3.854, 7.153], [-10.317, -0.35, 7.153], [-2.63, 5.956, 7.153], [-1.821, 1.752, 7.153], [-2.225, 3.854, 7.032], [-3.034, 8.059, 7.032], [-5.057, 3.153, 7.032], [-5.866, 7.358, 7.032], [-7.889, 2.453, 7.032], [-8.698, 6.657, 7.032], [-10.721, 1.752, 7.032], [-11.531, 5.956, 7.032]]}}, {"contact_thickness": "7 planes", "contact_strains": [0.0266, -0.0372], "area_A2": 99.8, "weight": 0.5, "values": {"electron_barrier_eV": 0.505, "hole_barrier_eV": 1.442, "work_function_of_slab_underside_eV": 3.113, "vacuum_level_change_on_adding_sheet_eV": 1.743, "rigid_work_of_separation_J_per_m2": 1.153, "spacing_between_outer_planes_A": 2.621}, "largest_force_eV_per_A": 0.031, "structure_from_learned_potential": {"cell_A": [[-1.618, 8.409, 0.0], [-11.328, -2.803, 0.0], [0.0, 0.0, 28.846]], "symbols": ["Mo", "S", "Se", "Mo", "S", "Se", "Mo", "S", "Se", "Mo", "S", "Se", "Mo", "S", "Se", "Mo", "S", "Se", "Mo", "S", "Se", "Mo", "S", "Se", "Mo", "S", "Se", "Mo", "S", "Se", "Mo", "S", "Se", "Ti", "Ti", "Ti", "Ti", "Ti", "Ti", "Ti", "Ti", "N", "N", "N", "N", "N", "N", "N", "N", "Ti", "Ti", "Ti", "Ti", "Ti", "Ti", "Ti", "Ti", "N", "N", "N", "N", "N", "N", "N", "N", "Ti", "Ti", "Ti", "Ti", "Ti", "Ti", "Ti", "Ti", "N", "N", "N", "N", "N", "N", "N", "N", "Ti", "Ti", "Ti", "Ti", "Ti", "Ti", "Ti", "Ti", "N", "N", "N", "N", "N", "N", "N", "N", "Ti", "Ti", "Ti", "Ti", "Ti", "Ti", "Ti", "Ti", "N", "N", "N", "N", "N", "N", "N", "N", "Ti", "Ti", "Ti", "Ti", "Ti", "Ti", "Ti", "Ti", "N", "N", "N", "N", "N", "N", "N", "N", "Ti", "Ti", "Ti", "Ti", "Ti", "Ti", "Ti", "Ti", "N", "N", "N", "N", "N", "N", "N", "N"], "positions_A": [[-11.504, 6.593, 20.296], [-11.478, 8.447, 21.842], [-11.545, 8.457, 18.647], [-13.12, 9.377, 20.325], [-13.068, 11.271, 21.826], [-13.107, 11.201, 18.613], [-8.251, 6.574, 20.312], [-8.233, 8.463, 21.802], [-8.272, 8.384, 18.613], [-9.878, 9.362, 20.259], [-9.86, 11.258, 21.752], [-9.878, 11.177, 18.473], [-11.477, 12.182, 20.229], [-11.5, 14.03, 21.811], [-11.491, 14.114, 18.59], [-4.992, 6.567, 20.316], [-5.029, 8.469, 21.794], [-4.997, 8.357, 18.557], [-6.632, 9.373, 20.209], [-6.676, 11.233, 21.754], [-6.63, 11.256, 18.454], [-8.261, 12.179, 20.201], [-8.246, 14.004, 21.816], [-8.233, 14.125, 18.63], [-1.756, 6.572, 20.298], [-1.802, 8.459, 21.809], [-1.772, 8.43, 18.576], [-3.412, 9.387, 20.25], [-3.43, 11.23, 21.833], [-3.412, 11.294, 18.602], [-5.026, 12.178, 20.288], [-4.991, 14.035, 21.846], [-4.983, 14.052, 18.662], [-0.807, 4.188, 15.896], [-0.007, -0.001, 15.891], [-3.661, 3.435, 15.925], [-2.853, -0.646, 15.904], [-6.468, 2.817, 15.943], [-5.656, -1.404, 15.914], [-9.277, 2.158, 15.912], [-8.48, -2.156, 15.898], [-8.871, -0.024, 15.947], [-9.714, 4.175, 15.924], [-0.39, 2.098, 15.934], [-1.236, 6.321, 15.932], [-3.233, 1.432, 15.927], [-4.077, 5.631, 15.919], [-6.053, 0.719, 15.923], [-6.883, 4.854, 15.921], [-11.143, 3.837, 14.587], [-10.29, -0.349, 14.608], [-2.654, 5.953, 14.609], [-1.808, 1.766, 14.579], [-5.463, 5.256, 14.596], [-4.662, 1.052, 14.574], [-8.287, 4.545, 14.571], [-7.477, 0.34, 14.604], [-7.885, 2.446, 14.539], [-8.691, 6.646, 14.562], [-10.717, 1.746, 14.562], [-11.526, 5.947, 14.554], [-2.226, 3.856, 14.56], [-3.039, 8.062, 14.549], [-5.057, 3.151, 14.539], [-5.87, 7.359, 14.556], [-8.496, -2.102, 13.022], [-9.305, 2.102, 13.022], [0.0, 0.0, 13.022], [-0.809, 4.204, 13.022], [-2.832, -0.701, 13.022], [-3.641, 3.504, 13.022], [-5.664, -1.402, 13.022], [-6.473, 2.803, 13.022], [-6.878, 4.905, 12.991], [-6.069, 0.701, 12.991], [-9.71, 4.204, 12.991], [-8.901, 0.0, 12.991], [-1.214, 6.307, 12.991], [-0.405, 2.102, 12.991], [-4.046, 5.606, 12.991], [-3.237, 1.402, 12.991], [-7.485, 0.35, 11.492], [-8.294, 4.555, 11.492], [-10.317, -0.35, 11.492], [-11.126, 3.854, 11.492], [-1.821, 1.752, 11.492], [-2.63, 5.956, 11.492], [-4.653, 1.051, 11.492], [-5.462, 5.256, 11.492], [-4.248, -1.051, 11.494], [-5.057, 3.153, 11.494], [-7.08, -1.752, 11.494], [-7.889, 2.453, 11.494], [-9.912, -2.453, 11.494], [-10.721, 1.752, 11.494], [-1.416, -0.35, 11.494], [-2.225, 3.854, 11.494], [-6.473, 2.803, 9.962], [-7.282, 7.008, 9.962], [-9.305, 2.102, 9.962], [-10.115, 6.307, 9.962], [-0.809, 4.204, 9.962], [-1.618, 8.409, 9.962], [-3.641, 3.504, 9.962], [-4.45, 7.708, 9.962], [-3.237, 1.402, 9.994], [-4.046, 5.606, 9.994], [-6.069, 0.701, 9.994], [-6.878, 4.905, 9.994], [-8.901, 0.0, 9.994], [-9.71, 4.204, 9.994], [-0.405, 2.102, 9.994], [-1.214, 6.307, 9.994], [-5.462, 5.256, 8.402], [-4.653, 1.051, 8.402], [-8.294, 4.555, 8.402], [-7.485, 0.35, 8.402], [-11.126, 3.854, 8.402], [-10.317, -0.35, 8.402], [-2.63, 5.956, 8.402], [-1.821, 1.752, 8.402], [-2.225, 3.854, 8.459], [-3.034, 8.059, 8.459], [-5.057, 3.153, 8.459], [-5.866, 7.358, 8.459], [-7.889, 2.453, 8.459], [-8.698, 6.657, 8.459], [-10.721, 1.752, 8.459], [-11.531, 5.956, 8.459], [-2.832, -0.701, 7.147], [-3.641, 3.504, 7.147], [-5.664, -1.402, 7.147], [-6.473, 2.803, 7.147], [-8.496, -2.102, 7.147], [-9.305, 2.102, 7.147], [0.0, 0.0, 7.147], [-0.809, 4.204, 7.147], [-1.214, 6.307, 7.0], [-0.405, 2.102, 7.0], [-4.046, 5.606, 7.0], [-3.237, 1.402, 7.0], [-6.878, 4.905, 7.0], [-6.069, 0.701, 7.0], [-9.71, 4.204, 7.0], [-8.901, 0.0, 7.0]]}, "structure_after_dft": {"cell_A": [[-1.618, 8.409, 0.0], [-11.328, -2.803, 0.0], [0.0, 0.0, 28.846]], "symbols": ["Mo", "S", "Se", "Mo", "S", "Se", "Mo", "S", "Se", "Mo", "S", "Se", "Mo", "S", "Se", "Mo", "S", "Se", "Mo", "S", "Se", "Mo", "S", "Se", "Mo", "S", "Se", "Mo", "S", "Se", "Mo", "S", "Se", "Ti", "Ti", "Ti", "Ti", "Ti", "Ti", "Ti", "Ti", "N", "N", "N", "N", "N", "N", "N", "N", "Ti", "Ti", "Ti", "Ti", "Ti", "Ti", "Ti", "Ti", "N", "N", "N", "N", "N", "N", "N", "N", "Ti", "Ti", "Ti", "Ti", "Ti", "Ti", "Ti", "Ti", "N", "N", "N", "N", "N", "N", "N", "N", "Ti", "Ti", "Ti", "Ti", "Ti", "Ti", "Ti", "Ti", "N", "N", "N", "N", "N", "N", "N", "N", "Ti", "Ti", "Ti", "Ti", "Ti", "Ti", "Ti", "Ti", "N", "N", "N", "N", "N", "N", "N", "N", "Ti", "Ti", "Ti", "Ti", "Ti", "Ti", "Ti", "Ti", "N", "N", "N", "N", "N", "N", "N", "N", "Ti", "Ti", "Ti", "Ti", "Ti", "Ti", "Ti", "Ti", "N", "N", "N", "N", "N", "N", "N", "N"], "positions_A": [[-11.63, 6.353, 20.33], [-11.609, 8.229, 21.826], [-11.657, 8.184, 18.612], [-13.249, 9.136, 20.298], [-13.212, 11.02, 21.787], [-13.237, 10.94, 18.54], [-8.384, 6.33, 20.324], [-8.368, 8.234, 21.776], [-8.396, 8.12, 18.564], [-10.01, 9.126, 20.243], [-10.006, 11.016, 21.725], [-10.035, 10.957, 18.468], [-11.628, 11.939, 20.217], [-11.627, 13.775, 21.807], [-11.651, 13.886, 18.582], [-5.138, 6.329, 20.298], [-5.169, 8.228, 21.764], [-5.125, 8.136, 18.521], [-6.768, 9.13, 20.198], [-6.805, 10.996, 21.72], [-6.78, 11.039, 18.465], [-8.404, 11.955, 20.204], [-8.372, 13.77, 21.804], [-8.395, 13.891, 18.6], [-1.896, 6.328, 20.28], [-1.952, 8.211, 21.797], [-1.904, 8.219, 18.578], [-3.553, 9.168, 20.259], [-3.558, 11.009, 21.803], [-3.543, 11.066, 18.548], [-5.153, 11.949, 20.268], [-5.128, 13.8, 21.815], [-5.119, 13.82, 18.615], [-0.821, 4.248, 15.957], [-0.006, -0.02, 15.938], [-3.623, 3.395, 15.961], [-2.867, -0.636, 15.942], [-6.448, 2.76, 15.94], [-5.694, -1.252, 15.978], [-9.298, 2.135, 15.932], [-8.48, -2.115, 15.953], [-8.886, -0.004, 15.926], [-9.7, 4.158, 15.91], [-0.397, 2.108, 15.93], [-1.234, 6.32, 15.913], [-3.242, 1.416, 15.936], [-4.074, 5.641, 15.895], [-6.061, 0.714, 15.922], [-6.86, 4.794, 15.901], [-11.131, 3.859, 14.584], [-10.312, -0.359, 14.617], [-2.667, 5.957, 14.608], [-1.802, 1.762, 14.578], [-5.474, 5.264, 14.634], [-4.65, 1.052, 14.521], [-8.274, 4.561, 14.608], [-7.5, 0.339, 14.559], [-7.886, 2.45, 14.551], [-8.693, 6.654, 14.576], [-10.727, 1.753, 14.565], [-11.526, 5.957, 14.572], [-2.225, 3.86, 14.57], [-3.039, 8.06, 14.561], [-5.046, 3.152, 14.555], [-5.882, 7.36, 14.566], [-8.496, -2.102, 13.055], [-9.305, 2.102, 13.055], [0.0, 0.0, 13.055], [-0.809, 4.204, 13.055], [-2.832, -0.701, 13.055], [-3.641, 3.504, 13.055], [-5.664, -1.402, 13.055], [-6.473, 2.803, 13.055], [-6.878, 4.905, 13.009], [-6.069, 0.701, 13.009], [-9.71, 4.204, 13.009], [-8.901, 0.0, 13.009], [-1.214, 6.307, 13.009], [-0.405, 2.102, 13.009], [-4.046, 5.606, 13.009], [-3.237, 1.402, 13.009], [-7.485, 0.35, 11.521], [-8.294, 4.555, 11.521], [-10.317, -0.35, 11.521], [-11.126, 3.854, 11.521], [-1.821, 1.752, 11.521], [-2.63, 5.956, 11.521], [-4.653, 1.051, 11.521], [-5.462, 5.256, 11.521], [-4.248, -1.051, 11.523], [-5.057, 3.153, 11.523], [-7.08, -1.752, 11.523], [-7.889, 2.453, 11.523], [-9.912, -2.453, 11.523], [-10.721, 1.752, 11.523], [-1.416, -0.35, 11.523], [-2.225, 3.854, 11.523], [-6.473, 2.803, 10.002], [-7.282, 7.008, 10.002], [-9.305, 2.102, 10.002], [-10.115, 6.307, 10.002], [-0.809, 4.204, 10.002], [-1.618, 8.409, 10.002], [-3.641, 3.504, 10.002], [-4.45, 7.708, 10.002], [-3.237, 1.402, 10.025], [-4.046, 5.606, 10.025], [-6.069, 0.701, 10.025], [-6.878, 4.905, 10.025], [-8.901, 0.0, 10.025], [-9.71, 4.204, 10.025], [-0.405, 2.102, 10.025], [-1.214, 6.307, 10.025], [-5.462, 5.256, 8.444], [-4.653, 1.051, 8.444], [-8.294, 4.555, 8.444], [-7.485, 0.35, 8.444], [-11.126, 3.854, 8.444], [-10.317, -0.35, 8.444], [-2.63, 5.956, 8.444], [-1.821, 1.752, 8.444], [-2.225, 3.854, 8.5], [-3.034, 8.059, 8.5], [-5.057, 3.153, 8.5], [-5.866, 7.358, 8.5], [-7.889, 2.453, 8.5], [-8.698, 6.657, 8.5], [-10.721, 1.752, 8.5], [-11.531, 5.956, 8.5], [-2.832, -0.701, 7.169], [-3.641, 3.504, 7.169], [-5.664, -1.402, 7.169], [-6.473, 2.803, 7.169], [-8.496, -2.102, 7.169], [-9.305, 2.102, 7.169], [0.0, 0.0, 7.169], [-0.809, 4.204, 7.169], [-1.214, 6.307, 7.054], [-0.405, 2.102, 7.054], [-4.046, 5.606, 7.054], [-3.237, 1.402, 7.054], [-6.878, 4.905, 7.054], [-6.069, 0.701, 7.054], [-9.71, 4.204, 7.054], [-8.901, 0.0, 7.054]]}}], "notes_on_the_results": {"notes": ["the sheet is polar, so its ionisation energy and affinity are those of the side that faces the contact; on the free sheet's far side the vacuum level differs from that side's by +0.74 eV, in r²SCAN", "the sheet is chemically bound, by over 1 J/m², so mixed states may lie in its gap, and the barriers only say where the free sheet's edges would lie"]}, "run_times": ["starting structure from the learned potential PET-MAD, 2 runs (129 to 145 atoms): 52 to 57 s each on 16 vCPUs (Intel Xeon).", "r²SCAN+rVV10 relaxation in our DFT code, 2 runs (129 to 145 atoms): 534 to 614 s each on 60 vCPUs (AMD EPYC).", "r²SCAN+rVV10 single point in our DFT code, 2 runs (129 to 145 atoms): 154 to 168 s each on 60 vCPUs (AMD EPYC).", "r²SCAN+rVV10 single points on the whole and its two parts in our DFT code, 2 runs (129 to 145 atoms): 154 to 197 s each on 60 vCPUs (AMD EPYC)."]}